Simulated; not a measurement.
{"series": "The Al vacancy on AuAl2 (fluorite)", "what_changes": "the face", "about": "These values are gathered from the members' own records, and the series may have further members that aren't given here. A pair of members is compared in the methods that have both. The methods disagree on it if two put it in opposite orders, each by more than any stated margin, and it's otherwise too close to tell if one is within that margin. Signs are counted likewise. A percentage is null where the mean size is within the margin. Agreement between methods doesn't show that they're right.", "quantities": [{"quantity": "its migration barrier in the easiest direction, in eV", "methods_and_checks": ["Plane-wave DFT, on the structures of each member's meta-GGA, which began from a learned potential's search. PBEsol and RPBE are single points. A migration barrier is the highest saddle of the lowest route found on which the defect advances without end, over the lowest form that has the same atoms, which needn't lie on that route. The faces are bare and relaxed, and are ideal cuts unless a note says otherwise. A plane's energy here is the mean of an ideal cut's two sides, so a single face of another plane can be lower. This method missed its lab check. The main method differed from 11 measured barriers of a metal's own adatom, on faces of Al, Cu, Ir, Rh and W, by 22% on average (9 too high), and gave no value for 1 more. Our limit for passing is 20%. Vacancies, formation energies and compounds' faces are unchecked."], "members": [{"member": "(100)", "note": "Its cell has 80 sites. In r²SCAN the Al vacancy on (100) rests at 0 K as 2 × Al vacancy and Al adatom, which is 0.30 eV lower, and its barrier counts from there. From the route's own lowest form its barrier is 0.44 eV in r²SCAN. On the potential it also had a lower form that was too wide, deep or tangled to be followed. In r²SCAN the Al adatom on (100) forms for under 0.15 eV, so in equilibrium this face wouldn't stay as it was cut. In r²SCAN the Au adatom on (100) forms for under 0.15 eV, so in equilibrium this face wouldn't stay as it was cut.", "r²SCAN": 0.74, "PBEsol": 0.63, "RPBE": 0.59}, {"member": "(110)", "note": "Its cell has 60 sites. In r²SCAN the Al adatom on (110) forms for under 0.15 eV, so in equilibrium this face wouldn't stay as it was cut. In r²SCAN the Au adatom on (110) forms for under 0.15 eV, so in equilibrium this face wouldn't stay as it was cut.", "r²SCAN": 0.49, "PBEsol": 0.53, "RPBE": 0.37}, {"member": "(111)", "note": "Its cell has 81 sites. In r²SCAN the Al adatom on (111) forms for under 0.15 eV, so in equilibrium this face wouldn't stay as it was cut.", "r²SCAN": 0.9, "PBEsol": 0.91, "RPBE": 0.72}], "agreement": {"margin": 0.05, "all methods": {"on_each_member's_sign": {"agree": 3, "disagree": 0}, "on_each_pair's_order": {"agree": 3, "disagree": 0}}, "PBEsol against r²SCAN": {"on_each_member's_sign": {"agree": 3, "disagree": 0}, "on_each_pair's_order": {"agree": 3, "disagree": 0}, "mean_difference": -0.02, "mean_absolute_difference_as_percent_of_the_mean_size": 7.5, "mean_absolute_difference_in_changes_between_members_as_percent_of_their_mean_size": 36.6}, "RPBE against r²SCAN": {"on_each_member's_sign": {"agree": 3, "disagree": 0}, "on_each_pair's_order": {"agree": 3, "disagree": 0}, "mean_difference": -0.15, "mean_absolute_difference_as_percent_of_the_mean_size": 21.1, "mean_absolute_difference_in_changes_between_members_as_percent_of_their_mean_size": 14.6}}}, {"quantity": "its activation energy in the easiest direction, with its effective formation from the bulk at the exact composition, in eV", "methods_and_checks": ["Plane-wave DFT, on the structures of each member's meta-GGA, which began from a learned potential's search. PBEsol and RPBE are single points. A migration barrier is the highest saddle of the lowest route found on which the defect advances without end, over the lowest form that has the same atoms, which needn't lie on that route. The faces are bare and relaxed, and are ideal cuts unless a note says otherwise. A plane's energy here is the mean of an ideal cut's two sides, so a single face of another plane can be lower. This method missed its lab check. The main method differed from 11 measured barriers of a metal's own adatom, on faces of Al, Cu, Ir, Rh and W, by 22% on average (9 too high), and gave no value for 1 more. Our limit for passing is 20%. Vacancies, formation energies and compounds' faces are unchecked."], "members": [{"member": "(100)", "note": "Its cell has 80 sites. In r²SCAN the Al vacancy on (100) rests at 0 K as 2 × Al vacancy and Al adatom, which is 0.30 eV lower, and its barrier counts from there. From the route's own lowest form its barrier is 0.44 eV in r²SCAN. On the potential it also had a lower form that was too wide, deep or tangled to be followed. In r²SCAN the Al adatom on (100) forms for under 0.15 eV, so in equilibrium this face wouldn't stay as it was cut. In r²SCAN the Au adatom on (100) forms for under 0.15 eV, so in equilibrium this face wouldn't stay as it was cut.", "r²SCAN": 1.02, "PBEsol": 1.0, "RPBE": 0.87}, {"member": "(110)", "note": "Its cell has 60 sites. In r²SCAN the Al adatom on (110) forms for under 0.15 eV, so in equilibrium this face wouldn't stay as it was cut. In r²SCAN the Au adatom on (110) forms for under 0.15 eV, so in equilibrium this face wouldn't stay as it was cut.", "r²SCAN": 1.11, "PBEsol": 1.25, "RPBE": 0.74}, {"member": "(111)", "note": "Its cell has 81 sites. In r²SCAN the Al adatom on (111) forms for under 0.15 eV, so in equilibrium this face wouldn't stay as it was cut.", "r²SCAN": 1.22, "PBEsol": 1.34}], "agreement": {"margin": 0.05, "all methods": {"on_each_member's_sign": {"agree": 3, "disagree": 0}, "on_each_pair's_order": {"agree": 2, "disagree": 1}}, "PBEsol against r²SCAN": {"on_each_member's_sign": {"agree": 3, "disagree": 0}, "on_each_pair's_order": {"agree": 3, "disagree": 0}, "mean_difference": 0.08, "mean_absolute_difference_as_percent_of_the_mean_size": 8.4, "mean_absolute_difference_in_changes_between_members_as_percent_of_their_mean_size": 80.0}, "RPBE against r²SCAN": {"on_each_member's_sign": {"agree": 2, "disagree": 0}, "on_each_pair's_order": {"agree": 0, "disagree": 1}, "mean_difference": -0.26, "mean_absolute_difference_as_percent_of_the_mean_size": 24.4, "mean_absolute_difference_in_changes_between_members_as_percent_of_their_mean_size": 244.4}}}]}